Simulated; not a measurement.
{"formula": "Al4As2O9", "space_group": "Pbam", "property": "electronic permittivity and Born charges", "method": {"name": "HSE06 perturbation theory, with the ions held, on the structure from r²SCAN", "program": "dft", "known_error": "In our tests of HSE06 on 19 crystals without moments, the electronic permittivity was typically 2% from the measured one, and at worst 35% too low."}, "notes": ["The indices and the reflectance, at normal incidence, hold well below the gap and above the vibrations, and the polarisability is by Clausius and Mossotti's relation. A single permittivity is a mean over directions, and the single index and the reflectance follow from the mean electronic permittivity. The principal indices are listed lowest first, and the birefringence is their spread.", "Tensors have x along a and y in the plane of a and b, and a Born tensor is that of the atom at its site's listed position, with a row for each direction of the field. An element's sites are numbered in the structure's order.", "The structure's stability wasn't tested in HSE06.", "The remaining notes are on the crystal's structure and ground state.", "The gap in r²SCAN is typically 20 to 30% too narrow, by our tests."], "structure": {"cell": {"a": 7.679, "b": 7.884, "c": 5.58}, "sites": [["Al", "4e", 0, 0, 0.2423], ["Al", "4g", 0.1519, 0.3413, 0], ["As", "4h", 0.1951, 0.6901, 0.5], ["O", "2c", 0, 0.5, 0], ["O", "4g", 0.1286, 0.9046, 0], ["O", "4h", 0.1385, 0.9143, 0.5], ["O", "8i", 0.1438, 0.2037, 0.2607]], "relaxed_in": "r²SCAN", "starting_structure": "a guess, made by putting other elements into another crystal's structure, and relaxing or resizing it with learned potentials"}, "values": {"electronic_permittivity": 3.28, "refractive_index": 1.81, "principal_refractive_indices": [1.794, 1.806, 1.831], "birefringence": 0.038, "reflectance_below_the_gap": 0.083, "electronic_polarisability_Å3_per_formula_unit": 17.4, "electronic_permittivity_tensor": [[3.22, 0, 0], [0, 3.35, 0], [0, 0, 3.26]], "born_charges_e": [{"site": "Al1", "mean": 3.05, "tensor": [[3.08, 0.21, 0], [-0.07, 2.99, 0], [0, 0, 3.08]]}, {"site": "Al2", "mean": 2.92, "tensor": [[2.79, -0.17, 0], [-0.03, 2.78, 0], [0, 0, 3.19]]}, {"site": "As", "mean": 3.11, "tensor": [[2.94, -0.71, 0], [-0.92, 3.58, 0], [0, 0, 2.82]]}, {"site": "O1", "mean": -1.96, "tensor": [[-2.09, 0.61, 0], [0.5, -2.08, 0], [0, 0, -1.7]]}, {"site": "O2", "mean": -1.97, "tensor": [[-2.16, 0.18, 0], [0.28, -1.61, 0], [0, 0, -2.14]]}, {"site": "O3", "mean": -2.19, "tensor": [[-1.7, 0.64, 0], [0.17, -3.44, 0], [0, 0, -1.42]]}, {"site": "O4", "mean": -1.97, "tensor": [[-1.95, -0.06, -0.57], [-0.32, -1.63, 0.16], [-0.81, 0.36, -2.34]]}]}, "ground_state": {"method": "r²SCAN", "program": "dft", "energy_above_hull_meV_per_atom": 0, "magnetic_order": "none"}, "run_times": {"this_property": ["HSE06 single point (30 atoms, 8 k-points): 11 s on 16 vCPUs (AMD EPYC).", "HSE06 DFPT permittivity and Born charges with their ground state (30 atoms, 8 k-points, further k-points of its own for the field's response): 67 s on 16 vCPUs (AMD EPYC).", "Together these used 21 vCPU-minutes."]}}